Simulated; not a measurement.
{"formula": "CaIrZnGa", "space_group": "Cmc2_1", "property": "Mössbauer parameters", "of": {"nucleus": "193Ir"}, "method": {"name": "r²SCAN", "program": "dft", "known_error": "These runs use's own PAW data, which differ from the ground state's."}, "notes": ["Spin–orbit coupling is left out, which can move the gradients at and beside Ir. In our tests it moved some heavy elements' by next to nothing, and Bi's in Bi₂Se₃ by over half."], "values": {"sites": {"Ir": {"isomer_shift_mm_per_s": 0.94, "quadrupole_splitting_mm_per_s": -0.76, "Vzz_1e21_V_per_m2": -4.94, "asymmetry": 0.06, "Vzz_axis": "at 55° to its shortest bond (to Ga)"}}}, "structure": {"cell": {"a": 4.079, "b": 10.475, "c": 7.154}, "sites": [["Ca", "4a", 0, 0.0627, 0], ["Ir", "4a", 0, 0.216, 0.4932], ["Zn", "4a", 0, 0.3485, 0.1912], ["Ga", "4a", 0, 0.3394, 0.8024]], "relaxed_in": "r²SCAN", "starting_structure": "a calculated one from the Open Quantum Materials Database"}, "ground_state": {"method": "r²SCAN", "program": "dft", "energy_above_hull_meV_per_atom": 44, "magnetic_order": "none"}, "notes_on_the_results": {"notes": ["The parameters are for atoms at rest. Velocities are for the γ ray of 73 keV. The splitting has the sign of eQVzz, for the ground level's tabulated quadrupole moment Q of +751 mb (Stone, IAEA, INDC(NDS)-0833, 2021).", "By Löwdin's projections in the DFT code, Ir's d orbitals hold 8.37 electrons, and dxy + dx²−y² − (dxz + dyz)/2 − dz² is +0.08, with z along the axis of Vzz. These counts move charge from anions to cations, so they compare only between sites with like neighbours, and to about 0.03 electron. A positive imbalance makes Vzz more positive, but uneven p orbitals, which aren't counted, often outweigh it.", "The isomer shift is against Ir metal, from the density at the nucleus by a straight line that is fitted to the measured shifts of 7 sites. So few sites make the known error itself unsure, and five of them are complex ions, which we calculated in salts of our own choice."]}, "run_times": {"this_property": ["r²SCAN single point with electric field gradients (8 atoms, 2,700 k-points): 2.9 min on 4 vCPUs (Intel Xeon).", "r²SCAN single point with electric field gradients on a coarser k-mesh as a check (8 atoms, 1,344 k-points): 46 s on 4 vCPUs (Intel Xeon).", "r²SCAN single point (8 atoms, 576 k-points): 51 s on 4 vCPUs (AMD EPYC).", "Together these used 18 vCPU-minutes."]}}